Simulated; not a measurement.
{"formula": "BiCuO2", "space_group": "Immm", "property": "electronic permittivity and Born charges", "method": {"name": "HSE06 perturbation theory, with the ions held, on the structure from r²SCAN", "program": "dft", "known_error": "In our tests of HSE06 on 19 crystals without moments, the electronic permittivity was typically 2% from the measured one, and at worst 35% too low."}, "notes": ["The indices and the reflectance, at normal incidence, hold well below the gap and above the vibrations, and the polarisability is by Clausius and Mossotti's relation. A single permittivity is a mean over directions, and the single index and the reflectance follow from the mean electronic permittivity. The principal indices are listed lowest first, and the birefringence is their spread.", "Tensors have x along a and y in the plane of a and b, and a Born tensor is that of the atom at its site's listed position, with a row for each direction of the field.", "The structure's stability wasn't tested in HSE06.", "The values leave out spin–orbit coupling.", "The remaining notes are on the crystal's structure and ground state.", "r²SCAN binds monovalent Cu in oxides too weakly against divalent Cu and the metal, by about 0.1 eV for each Cu atom in our test against measurement. So it makes Cu₂O unstable against CuO and Cu, though the real one is stable.", "r²SCAN puts Cu's and Ag's filled d levels too high, so such a compound's gap is typically 0.8 to 1.5 eV too narrow, and can close."], "caution": "Some of these results are doubtful; see the notes after them.", "structure": {"cell": {"a": 3.999, "b": 5.915, "c": 11.15}, "sites": [["Bi", "4i", 0, 0, 0.3053], ["Cu", "4g", 0, 0.2204, 0], ["O", "8l", 0, 0.2518, 0.162]], "relaxed_in": "r²SCAN", "starting_structure": "a calculated one from the Alexandria database"}, "values": {"electronic_permittivity": 5.51, "refractive_index": 2.35, "principal_refractive_indices": [2.234, 2.279, 2.516], "birefringence": 0.282, "reflectance_below_the_gap": 0.162, "electronic_polarisability_Å3_per_formula_unit": 9.45, "electronic_permittivity_tensor": [[5.2, 0, 0], [0, 6.33, 0], [0, 0, 4.99]], "born_charges_e": [{"site": "Bi", "mean": 4.24, "tensor": [[4.76, 0, 0], [0, 5.2, 0], [0, 0, 2.77]]}, {"site": "Cu", "mean": 0.54, "tensor": [[-0.19, 0, 0], [0, 0.38, 0], [0, 0, 1.43]]}, {"site": "O", "mean": -2.39, "tensor": [[-2.29, 0, 0], [0, -2.79, 0.71], [0, 0.4, -2.1]]}]}, "ground_state": {"method": "r²SCAN", "program": "dft", "energy_above_hull_meV_per_atom": 95, "magnetic_order": "none"}, "notes_on_the_results": {"notes": ["Where the gap without exact exchange is narrow or closed, as it is here, HSE06's electronic permittivity can be far off. In our test on PbS, as HSE06 relaxed it, it was 24% too low.", "The remaining notes are on the crystal's structure and ground state.", "Another structure of this formula, one from the Materials Project in space group P2_1/m, lies 46 meV per atom below the crystal."]}, "run_times": {"this_property": ["HSE06 single point (8 atoms, 72 k-points): 15 s on 16 vCPUs (Intel Xeon).", "HSE06 DFPT permittivity and Born charges with their ground state (8 atoms, 72 k-points, 288-point k-mesh for the field's response in a reduced basis, 960-point k-mesh for the sum of the electric susceptibility, 12-point k-mesh for the exact exchange in that response): 87 min on 32 vCPUs (Intel Xeon).", "Together these used 46 vCPU-hours."]}}